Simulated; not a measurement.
{"formula": "SrPbCl4", "space_group": "I4_1/amd", "property": "Bader charges", "method": {"name": "r²SCAN+rVV10, with Bader's analysis of the density", "program": "our DFT code", "known_error": "In our tests on over 100 crystals, our DFT code's and VASP's mean charges of an element differed by 0.01 e in the median, and by about 0.3 e at most, in perchlorates, where our DFT code's match a calculation with all the electrons."}, "notes": ["A Bader charge is not an oxidation state: in a salt it's usually smaller, and in an alloy it also counts how the atoms share the space.", "Our own script averages the atoms' charges, and gives any maximum of the density on a bond between two like atoms of a non-metal or metalloid to those atoms.", "The values leave out spin–orbit coupling.", "The remaining notes are on the crystal's structure and ground state.", "Without spin–orbit coupling, the gap in r²SCAN+rVV10 of a halide of Tl or Pb is typically about 10% too narrow.", "With spin–orbit coupling a gap in r²SCAN+rVV10 is usually too narrow, so it needn't be nearer the real one than the gap without."], "structure": {"origin_choice": 2, "cell": {"a": 6.954, "c": 13.906}, "sites": [["Sr", "4a", 0, 0.75, 0.125], ["Pb", "4b", 0, 0.25, 0.375], ["Cl", "16f", 0.2495, 0, 0]], "relaxed_in": "r²SCAN+rVV10", "starting_structure": "a calculated one from the Alexandria database"}, "values": {"mean_charges_e": {"Sr": 1.65, "Pb": 1.39, "Cl": -0.76}, "mean_basin_volumes_Å3": {"Sr": 18.6, "Pb": 23.4, "Cl": 30.5}}, "ground_state": {"method": "r²SCAN+rVV10", "program": "our DFT code", "energy_above_hull_meV_per_atom": 20, "magnetic_order": "none"}, "notes_on_the_results": {"notes": ["The basins leave out 2% of the cell, where the density is under 0.001 electrons per bohr³."]}, "run_times": {"this_property": ["Our DFT code, r²SCAN+rVV10 single point with Bader charges (12 atoms, 147 k-points): 45 s on 4 vCPUs (Intel Xeon)."]}}